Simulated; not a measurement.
{"property": "binding energies and charge levels of a defect pair", "host": "wurtzite GaN", "formula": "GaN", "space_group": "P6_3mc", "defect": "Mn on a site of Ga next to a vacancy of Ga", "symbol": "Mn_Ga–v_Ga", "method": "The defects' values and the gaps are calculated by DFT, and not measured. The main ones are the hybrid HSE06's, with r²SCAN's beside them where those were obtained. The program is the DFT code (and for some runs version 0.2.0), a plane-wave PAW code, at 420 eV, with one mean-value k-point in each supercell. In every functional the cell is held at r²SCAN's lattice, and the host's sites and the distances between them are r²SCAN's. At each charge r²SCAN relaxed many starts in the small cell (sites, bonds made or broken, spins and random moves), and the best of those in the main cell. HSE06 then relaxed the best few at the charges that might be stable, with further starts where a carrier might settle on one atom. Charged cells have Kumagai and Oba's correction (Phys. Rev. B 89, 195205), by our own code, with the static permittivity. Band edges are the perfect crystal's in the same functional, a hybrid's from a coarse mesh plus r²SCAN's change to a fine one, and they aren't shifted to the measured gap. As a check of the size, r²SCAN's lowest structures were relaxed again in the large cell. There is no spin–orbit coupling, dispersion term or vibrational energy. Each run's spin is collinear and fixed. Open shells with no net spin were tried only on dangling bonds in a covalent crystal, or where some moments had turned over by themselves. Holes on separate anions were mostly tried only with parallel spins, so their net spin is undecided.", "known_error": "Against 60 measured levels of pairs, most of them in Si and none a deep one in an oxide, this method's HSE06 missed by 0.09 eV on average and by at most 0.42, so close levels or spins may be in the wrong order, and 14 of the 60 came out metastable or at or beyond a band's edge. Against 18 measured binding energies HSE06 missed by 0.21 eV on average and by at most 0.74, nearly always binding too strongly. Other functionals' values weren't checked against measurements. Levels in wide-gap oxides and nitrides are probably less sure, since they move with the share of exact exchange. The large cell moved about 95% of r²SCAN's levels and bindings by 0.09 eV or less, though it tends to move a layered host's further. Searching 61 defects again, with three times the random moves, found a lower state in HSE06 for 5 of them, by 0.2 to 0.5 eV, and at 7 of 183 stable charges.", "definitions": "The two parts are nearest neighbours of their kinds of site, and an interstitial lies beside its partner or on an atom beside it. A binding energy is the separate parts' energy less the pair's, so it's positive where they attract. At a fixed charge the parts share it in the cheapest way that their counted states allow, which may leave a hole (h⁺) or an electron (e⁻) to the crystal. At a given Fermi level each has its own stable charge, and electrons come and go at that level. A neutral defect is the lowest of its neutral state and its charged ones with their carriers given to the crystal, at the band's edge or self-trapped. Each charge has the lowest sites, shape and spin that were found for it, so a level may join states on unlike sites. Levels are thermodynamic. Stable charges, structures and unlabelled values are HSE06's. A level at or just beyond an edge is of a localised state, and may lie inside the real gap, above all where HSE06's is too narrow. Another functional's values are for the same charges, from its own valence band, and may lie outside its own gap. They're left out where no such state was obtained in it, or its lowest isn't counted. A state isn't counted if a carrier has over 30% of its weight spread on the far half of the atoms, so shallow, hydrogen-like levels are missing, and such a donor or acceptor shows as charged across the gap. Nor is one in which the host breaks down at an extreme charge, by joining its anions with more holes than the parts bring or by further atoms leaving their sites, though most that have a milder charge's shape do count, as do most pairs with v_O at +2. Such states weren't searched in full. A state's energy is its cell's less the perfect cell's, with its electrons exchanged at the valence band's top and no reservoir for its atoms. Its nearest atoms are in Å from its middle. An atom's moment is the spin in its share of the cell, which can be a neighbour's dangling bond's. A small v is a vacancy.", "notes_with_values_in_HSE06_unless_they_name_another_method": ["Some of these results are doubtful; see the notes after them."], "band_gap_eV": {"HSE06": 3.2, "r2SCAN": 2.35}, "binding_energies": {"at_fixed_charge": [{"reaction": "Mn_Ga(+1) + v_Ga(+1) → Mn_Ga–v_Ga(+2)", "binding_eV": {"HSE06": 0.74, "r2SCAN": 1.12, "r2SCAN_in_the_large_cell": 1.14}}, {"reaction": "Mn_Ga(+1) + v_Ga(0) → Mn_Ga–v_Ga(+1)", "binding_eV": {"HSE06": 0.94, "r2SCAN": 1.25, "r2SCAN_in_the_large_cell": 1.25}}, {"reaction": "Mn_Ga(0) + v_Ga(0) → Mn_Ga–v_Ga(0)", "binding_eV": {"HSE06": 0.81, "r2SCAN": 1.42, "r2SCAN_in_the_large_cell": 1.39}}, {"reaction": "Mn_Ga(0) + v_Ga(-1) → Mn_Ga–v_Ga(-1)", "binding_eV": {"HSE06": 0.81, "r2SCAN": 1.31, "r2SCAN_in_the_large_cell": 1.31}}, {"reaction": "Mn_Ga(-1) + v_Ga(-1) → Mn_Ga–v_Ga(-2)", "binding_eV": {"HSE06": 0.59, "r2SCAN": 1.17, "r2SCAN_in_the_large_cell": 1.19}}, {"reaction": "Mn_Ga(-1) + v_Ga(-2) → Mn_Ga–v_Ga(-3)", "binding_eV": {"HSE06": 0.1, "r2SCAN": 0.35, "r2SCAN_in_the_large_cell": 0.36}}], "by_fermi_level_in_HSE06": [{"fermi_level": "the valence band's top", "reaction": "Mn_Ga(+2) + v_Ga(+1) + e⁻ → Mn_Ga–v_Ga(+2)", "doubt": "Undecided, since in HSE06 it would move by -0.6 eV with the rearranged states that aren't counted.", "binding_eV": {"HSE06": 0.3}}, {"fermi_level": "mid-gap", "reaction": "Mn_Ga(0) + v_Ga(-1) → Mn_Ga–v_Ga(-1)", "binding_eV": {"HSE06": 0.81}}, {"fermi_level": "the conduction band's bottom", "reaction": "Mn_Ga(-1) + v_Ga(-3) → Mn_Ga–v_Ga(-3) + e⁻", "binding_eV": {"HSE06": -0.88}}], "between_neutral_defects_in_HSE06": {"binding_eV": {"HSE06": 0.81}, "with_their_carriers_in_the_crystal": []}}, "stable_charges_in_HSE06": [2, 1, 0, -1, -2, -3], "charge_transition_levels": [{"transition": "(+2/+1)", "above_valence_band_eV": {"HSE06": 0.52, "r2SCAN": -0.09, "r2SCAN_in_the_large_cell": -0.07}, "below_conduction_band_in_HSE06_eV": 2.68}, {"transition": "(+1/0)", "above_valence_band_eV": {"HSE06": 0.99, "r2SCAN": 0.64, "r2SCAN_in_the_large_cell": 0.66}, "below_conduction_band_in_HSE06_eV": 2.2}, {"transition": "(0/-1)", "above_valence_band_eV": {"HSE06": 1.42, "r2SCAN": 1.1, "r2SCAN_in_the_large_cell": 1.09}, "below_conduction_band_in_HSE06_eV": 1.78}, {"transition": "(-1/-2)", "above_valence_band_eV": {"HSE06": 1.82, "r2SCAN": 1.55, "r2SCAN_in_the_large_cell": 1.53}, "below_conduction_band_in_HSE06_eV": 1.38}, {"transition": "(-2/-3)", "above_valence_band_eV": {"HSE06": 2.33, "r2SCAN": 2.18, "r2SCAN_in_the_large_cell": 2.19}, "below_conduction_band_in_HSE06_eV": 0.87}], "parts_alone": {"Mn_Ga": {"stable_charges_in_HSE06": [2, 1, 0, -1], "charge_transition_levels": [{"transition": "(+2/+1)", "above_valence_band_eV": {"HSE06": 0.44, "r2SCAN": 0.38, "r2SCAN_in_the_large_cell": 0.4}, "below_conduction_band_in_HSE06_eV": 2.76}, {"transition": "(+1/0)", "above_valence_band_eV": {"HSE06": 0.86, "r2SCAN": 0.81, "r2SCAN_in_the_large_cell": 0.8}, "below_conduction_band_in_HSE06_eV": 2.34}, {"transition": "(0/-1)", "above_valence_band_eV": {"HSE06": 1.6, "r2SCAN": 1.42, "r2SCAN_in_the_large_cell": 1.41}, "below_conduction_band_in_HSE06_eV": 1.6}]}, "v_Ga": {"stable_charges_in_HSE06": [1, 0, -1, -2, -3], "charge_transition_levels": [{"transition": "(+1/0)", "above_valence_band_eV": {"HSE06": 0.72, "r2SCAN": 0.04, "r2SCAN_in_the_large_cell": 0.04}, "below_conduction_band_in_HSE06_eV": 2.48}, {"transition": "(0/-1)", "above_valence_band_eV": {"HSE06": 1.42, "r2SCAN": 0.98, "r2SCAN_in_the_large_cell": 1.0}, "below_conduction_band_in_HSE06_eV": 1.78}, {"transition": "(-1/-2)", "above_valence_band_eV": {"HSE06": 1.83, "r2SCAN": 1.36, "r2SCAN_in_the_large_cell": 1.35}, "below_conduction_band_in_HSE06_eV": 1.37}, {"transition": "(-2/-3)", "above_valence_band_eV": {"HSE06": 2.22, "r2SCAN": 1.74, "r2SCAN_in_the_large_cell": 1.74}, "below_conduction_band_in_HSE06_eV": 0.98}]}}, "states": [{"method": "HSE06", "charge": 3, "stable_for_fermi_levels_eV": null, "net_spin_μB": 4, "structure": "One Mn lies on a 4-fold site of Ga, with 4 N at 1.66 to 1.87 Å. A 4-fold site of Ga is empty, 3.19 Å from the Mn. Of the host's other atoms, these have drawn together: N–N from 3.18 to 1.36 Å. Of the host's other atoms, these have drawn apart: Ga–N from 1.95 to 3.16 Å and N–Ga from 1.95 to 3.20 Å. Its largest moments, in μB, are 2.14 on Mn, 0.87 on N, 0.44 on N, 0.43 on N and -0.12 on N.", "energy_eV": {"HSE06": 3676.795}, "of_which_Kumagai_Oba_correction_eV": 0.971}, {"method": "HSE06", "charge": 2, "stable_for_fermi_levels_eV": [0.0, 0.52], "net_spin_μB": 1, "structure": "One Mn lies on a 4-fold site of Ga, with 4 N at 1.67 to 1.87 Å. A 4-fold site of Ga is empty, 3.16 Å from the Mn. Its largest moments, in μB, are 2.14 on Mn, -0.87 on N, 0.86 on N, -0.86 on N and -0.10 on N. With opposed moments it may be a broken-symmetry stand-in, in which case the true spin state and the gaps to other spins may differ.", "energy_eV": {"HSE06": 3676.073}, "of_which_Kumagai_Oba_correction_eV": 0.362, "nearest_atoms": ["Mn 0.00 -0.93 -1.28", "N 0.00 -1.10 0.38", "N -1.49 -1.79 -1.92", "N 1.49 -1.79 -1.92", "N 0.00 0.83 -1.90", "N 1.80 1.97 0.58", "N -1.80 1.97 0.57", "N 0.00 0.94 3.49"], "next_state_found": {"method": "HSE06", "higher_by_eV": {"HSE06": 0.03}, "net_spin_μB": 5, "structure": "One Mn lies on a 4-fold site of Ga, with 4 N at 1.67 to 1.87 Å. A 4-fold site of Ga is empty, 3.16 Å from the Mn. Its largest moments, in μB, are 2.15 on Mn, 0.88 on N, 0.88 on N, 0.87 on N and -0.10 on N."}}, {"method": "HSE06", "charge": 1, "stable_for_fermi_levels_eV": [0.52, 0.99], "net_spin_μB": 2, "structure": "One Mn lies on a 4-fold site of Ga, with 4 N at 1.67 to 1.86 Å. A 4-fold site of Ga is empty, 3.17 Å from the Mn. Its largest moments, in μB, are 2.15 on Mn, 0.85 on N, -0.84 on N and -0.11 on N. With opposed moments it may be a broken-symmetry stand-in, in which case the true spin state and the gaps to other spins may differ.", "energy_eV": {"HSE06": 3676.59}, "of_which_Kumagai_Oba_correction_eV": 0.024, "nearest_atoms": ["Mn 0.00 -0.93 -1.29", "N 0.01 -1.13 0.37", "N -1.50 -1.80 -1.92", "N 1.50 -1.80 -1.93", "N 0.00 0.83 -1.90", "N -1.65 1.89 0.66", "N 1.81 1.97 0.58", "N 0.00 0.94 3.50"], "next_state_found": {"method": "HSE06", "higher_by_eV": {"HSE06": 0.0}, "net_spin_μB": 4, "structure": "One Mn lies on a 4-fold site of Ga, with 4 N at 1.67 to 1.86 Å. A 4-fold site of Ga is empty, 3.17 Å from the Mn. Its largest moments, in μB, are 2.14 on Mn, 0.83 on N, 0.82 on N, 0.12 on N and -0.10 on N."}}, {"method": "HSE06", "charge": 0, "stable_for_fermi_levels_eV": [0.99, 1.42], "net_spin_μB": 5, "structure": "One Mn lies on a 4-fold site of Ga, with 4 N at 1.71 to 1.98 Å. A 4-fold site of Ga is empty, 3.15 Å from the Mn. Its largest moments, in μB, are 3.13 on Mn, 0.84 on N, 0.84 on N, -0.32 on N and 0.11 on N. With opposed moments it may be a broken-symmetry stand-in, in which case the true spin state and the gaps to other spins may differ.", "energy_eV": {"HSE06": 3677.582}, "of_which_Kumagai_Oba_correction_eV": 0, "nearest_atoms": ["Mn 0.00 -0.92 -1.28", "N 0.00 -1.20 0.41", "N 0.00 0.89 -1.93", "N 1.62 -1.84 -1.94", "N -1.62 -1.83 -1.94", "N 0.00 0.93 3.29", "N 1.80 1.96 0.56", "N -1.81 1.96 0.56"], "next_state_found": {"method": "HSE06", "higher_by_eV": {"HSE06": 0.09}, "net_spin_μB": 1, "structure": "One Mn lies on a 4-fold site of Ga, with 4 N at 1.67 to 1.85 Å. A 4-fold site of Ga is empty, 3.18 Å from the Mn. Its largest moments, in μB, are 2.15 on Mn, -0.84 on N and -0.11 on N. With opposed moments it may be a broken-symmetry stand-in, in which case the true spin state and the gaps to other spins may differ."}}, {"method": "HSE06", "charge": -1, "stable_for_fermi_levels_eV": [1.42, 1.82], "net_spin_μB": 2, "structure": "One Mn lies on a 4-fold site of Ga, with 4 N at 1.72 to 1.99 Å. A 4-fold site of Ga is empty, 3.13 Å from the Mn. Its largest moments, in μB, are 3.14 on Mn, -0.83 on N and -0.31 on N. With opposed moments it may be a broken-symmetry stand-in, in which case the true spin state and the gaps to other spins may differ.", "energy_eV": {"HSE06": 3679.0}, "of_which_Kumagai_Oba_correction_eV": 0.304, "nearest_atoms": ["Mn -0.79 0.45 -1.28", "N -1.06 0.61 0.41", "N 0.76 -0.44 -1.93", "N -2.40 -0.49 -1.94", "N -0.78 2.33 -1.94", "N 0.77 -2.42 0.62", "N 2.49 0.54 0.63", "N 0.79 -0.46 3.49"], "next_state_found": {"method": "HSE06", "higher_by_eV": {"HSE06": 0.0}, "net_spin_μB": 4, "structure": "One Mn lies on a 4-fold site of Ga, with 4 N at 1.71 to 1.98 Å. A 4-fold site of Ga is empty, 3.14 Å from the Mn. Its largest moments, in μB, are 3.15 on Mn, 0.85 on N and -0.33 on N. With opposed moments it may be a broken-symmetry stand-in, in which case the true spin state and the gaps to other spins may differ."}}, {"method": "HSE06", "charge": -2, "stable_for_fermi_levels_eV": [1.82, 2.33], "net_spin_μB": 3, "structure": "One Mn lies on a 4-fold site of Ga, with 4 N at 1.72 to 1.99 Å. A 4-fold site of Ga is empty, 3.13 Å from the Mn. Its largest moments, in μB, are 3.16 on Mn and -0.34 on N. With opposed moments it may be a broken-symmetry stand-in, in which case the true spin state and the gaps to other spins may differ.", "energy_eV": {"HSE06": 3680.816}, "of_which_Kumagai_Oba_correction_eV": 0.927, "nearest_atoms": ["Mn 0.79 0.45 -1.28", "N 1.07 0.62 0.41", "N -0.77 -0.44 -1.94", "N 2.41 -0.48 -1.94", "N 0.78 2.33 -1.94", "N -0.78 -2.46 0.59", "N -2.52 0.56 0.59", "N -0.78 -0.45 3.40"], "next_state_found": {"method": "HSE06", "higher_by_eV": {"HSE06": 0.17}, "net_spin_μB": 5, "structure": "One Mn lies on a 4-fold site of Ga, with 4 N at 1.82 to 2.06 Å. A 4-fold site of Ga is empty, 3.05 Å from the Mn. Its largest moments, in μB, are 3.94 on Mn, 0.86 on N and -0.22 on N."}}, {"method": "HSE06", "charge": -3, "stable_for_fermi_levels_eV": [2.33, 3.2], "net_spin_μB": 4, "structure": "One Mn lies on a 4-fold site of Ga, with 4 N at 1.82 to 2.07 Å. A 4-fold site of Ga is empty, 3.04 Å from the Mn. Its largest moments, in μB, are 3.95 on Mn and -0.23 on N.", "energy_eV": {"HSE06": 3683.142}, "of_which_Kumagai_Oba_correction_eV": 1.848, "nearest_atoms": ["Mn 0.76 0.44 -1.24", "N 1.09 0.63 0.54", "N -0.82 -0.47 -2.05", "N 2.46 -0.47 -1.99", "N 0.82 2.37 -2.00", "N -0.75 -2.45 0.53", "N -0.74 -0.43 3.39", "N -2.51 0.58 0.53"], "next_state_found": {"method": "HSE06", "higher_by_eV": {"HSE06": 0.13}, "net_spin_μB": 4, "structure": "One Mn lies on a 4-fold site of Ga, with 4 N at 1.82 to 2.07 Å. A 4-fold site of Ga is empty, 3.12 Å from the Mn. Its largest moments, in μB, are 3.91 on Mn and -0.19 on N."}}, {"method": "HSE06", "charge": -4, "stable_for_fermi_levels_eV": null, "net_spin_μB": 5, "structure": "One Mn lies on a 4-fold site of Ga, with 4 N at 1.96 to 2.13 Å. A 4-fold site of Ga is empty, 3.07 Å from the Mn. Its largest moments, in μB, are 4.50 on Mn and 0.10 on N.", "energy_eV": {"HSE06": 3686.828}, "of_which_Kumagai_Oba_correction_eV": 3.11}], "search": {"charges_tried": [-5, -4, -3, -2, -1, 0, 1, 2, 3, 4, 5], "r2SCAN_relaxations_in_the_small_cell": 615, "r2SCAN_relaxations_in_the_main_cell": 69, "HSE06_relaxations": 53}, "host_crystal": {"lattice": "relaxed in r²SCAN", "primitive_cell_Å": ["3.1830 0.0000 0.0000", "-1.5915 2.7566 0.0000", "0.0000 0.0000 5.1833"], "atoms_Å": ["Ga 0.0000 1.8377 0.0001", "Ga 1.5915 0.9189 2.5917", "N 0.0000 1.8377 1.9530", "N 1.5915 0.9189 4.5447"], "static_permittivity_in_r2SCAN_xx_yy_zz": [9.6, 9.6, 10.6], "supercells": {"small": {"atoms": 72, "nearest_image_Å": 9.9}, "main": {"atoms": 156, "nearest_image_Å": 12.6, "matrix": [[3, -1, 1], [-2, -3, 2], [1, -2, -2]], "k_point": [0.23, 0.27, 0.25]}, "large": {"atoms": 312, "nearest_image_Å": 16.4}}}, "notes_on_the_results": {"notes_with_values_in_HSE06_unless_they_name_another_method": ["Mn_Ga–v_Ga(+2) has another spin within 0.1 eV, so its spin is undecided.", "Mn_Ga–v_Ga(+1) has another spin within 0.1 eV, so its spin is undecided.", "Mn_Ga–v_Ga(0) has another spin within 0.1 eV, so its spin is undecided.", "Mn_Ga–v_Ga(-1) has another spin within 0.1 eV, so its spin is undecided.", "v_Ga(+1) has another spin within 0.1 eV, so its spin is undecided.", "v_Ga(0) has another spin within 0.1 eV, so its spin is undecided.", "v_Ga(+2) has a state in which atoms of the host have joined or left their sites to take the further holes, which isn't counted. It would lie under the less positive charges for a Fermi level below 0.34 eV.", "v_Ga(+3) has a state in which atoms of the host have joined or left their sites to take the further holes, which isn't counted. It would lie under the less positive charges for a Fermi level below 0.28 eV."]}, "run_times": ["search of many r²SCAN relaxations, four at a time, in the small cell, 15 runs (71 to 72 atoms): 921 to 3,378 s each on 16 vCPUs (AMD EPYC, Intel Xeon).", "r²SCAN relaxation, in the main cell, 74 runs: 49 to 1,743 s each on 8 vCPUs (AMD EPYC, Intel Xeon).", "HSE06 band edges, in the primitive cell (4 atoms): 11 s on 32 vCPUs (AMD EPYC).", "r²SCAN band edges, in the primitive cell, 2 runs (4 atoms): 6 to 9 s each on 32 vCPUs (AMD EPYC).", "HSE06 relaxation, in the main cell, 54 runs: 6 to 225 s each on one H100.", "r²SCAN relaxation, in the large cell: 58 s on 32 vCPUs (AMD EPYC).", "r²SCAN relaxation, in the large cell, 6 runs: 9 to 11 s each on one H100."]}